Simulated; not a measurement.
{"formula": "AgCu3F6", "space_group": "C2/m", "property": "magnetic ground state among collinear orders", "method": {"name": "r²SCAN", "program": "dft", "known_error": "On oxides and halides that come out as metals without a U in our tests, it told rightly whether a magnet has a net moment or is an antiferromagnet in 25 of 44, and gave moments to 32 of 38 that have no magnetic order. Its competing phases and elements may have used one too. Put on one zero, their energies agreed within 0.13 meV per atom in nine of ten, but about one magnetic run in fifty ended in another state."}, "notes": ["The moments are spins alone, and a site's is that within a sphere whose radius is about 0.4 of its atom's shortest bond.", "A label such as Cu1 counts that element's sites, in the structure's order.", "Without a U, r²SCAN can turn an insulating oxide or halide with moments into a metal.", "r²SCAN can give a metal moments that are too large, or that the real one lacks, and can choose the wrong order."], "caution": "Some of these results are doubtful; see the notes after them.", "structure": {"cell": {"a": 10.783, "b": 7.244, "c": 3.197, "beta": 92.26}, "sites": [["Ag", "2a", 0, 0, 0], ["Cu", "2b", 0, 0.5, 0], ["Cu", "4f", 0.25, 0.25, 0.5], ["F", "4i", 0.1835, 0, 0.474], ["F", "8j", 0.1204, 0.3075, 0.8974]], "relaxed_in": "r²SCAN", "starting_structure": "a calculated one from the Alexandria database"}, "values": {"magnetic_order": "ferromagnetic", "kind_of_order_is_decided_in_this_method": false, "net_moment_μB_per_formula_unit": 2.0, "magnetisation_T": 0.19, "site_moments_μB": {"Cu1": 0.47, "Cu2": 0.58, "F1": 0.07, "F2": 0.06}, "spin_polarisation_at_fermi_level_percent": -100, "whole_band_gap_of_the_insulating_spin_eV": 1.58, "list_of_orders": [{"order": "parallel spins", "energy_meV_per_magnetic_atom": 0}, {"order": "spins opposed in half of the Cu1–Cu1 pairs at 3.18 Å, none of the Cu2–Cu2 pairs at 3.60 Å, 1/4 of the Cu1–Cu2 pairs at 3.63 Å and half of the Cu2–Cu2 pairs at 5.44 Å", "energy_meV_per_magnetic_atom": 7.0}, {"order": "spins opposed in none of the Cu1–Cu1 pairs at 3.18 Å, none of the Cu2–Cu2 pairs at 3.60 Å, half of the Cu1–Cu2 pairs at 3.63 Å and all of the Cu2–Cu2 pairs at 5.44 Å", "energy_meV_per_magnetic_atom": 12.8}, {"order": "spins opposed in all of the Cu1–Cu1 pairs at 3.18 Å, none of the Cu2–Cu2 pairs at 3.60 Å, half of the Cu1–Cu2 pairs at 3.63 Å and none of the Cu2–Cu2 pairs at 5.44 Å", "energy_meV_per_magnetic_atom": 18.1}]}, "ground_state": {"method": "r²SCAN", "program": "dft", "energy_above_hull_meV_per_atom": 73}, "notes_on_the_results": {"notes": ["By their coarse meshes of k-points, the list's energies can be several meV off.", "The polarisation is averaged over about 0.1 eV, and is negative since it favours the minority spin.", "The crystal's relaxation began in space group Cmmm with 10 atoms in the primitive cell, and didn't keep that symmetry.", "The magnetic order is undecided, since the lowest states are too close to rank with confidence. One of them has a net moment of 0.3 μB per formula unit, and the values are for another.", "This is the lowest state found from 13 collinear starts. The list's distances and energies, per Cu, are from rougher runs with fewer k-points, on the structure to which parallel spins first relaxed. With the two compared states relaxed and with the full k-points, the best other state (spins opposed in none of the Cu1–Cu1 pairs at 3.18 Å, all of Cu2–Cu2 at 3.60 Å, half of Cu1–Cu2 at 3.63 Å and all of Cu2–Cu2 at 5.44 Å) lies 1.1 meV per Cu higher. The list leaves out further states, from +20 up.", "Parallel spins gain 18.9 meV per Cu by a distortion that changes the crystal's symmetry, to which an opposed order led, and the comparison allows for that.", "The ground state's Fermi level lies about 0.3 eV above a gap of about 0.6 eV, with 1 electron between them for every 10 atoms. It is a half-metal, with its gap in the majority spin."]}}